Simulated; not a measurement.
{"series": "Ions by the loss of NH2 from Al(NH2)X2, in the gas", "what_changes": "the ligand X", "about": "These values are gathered from the members' own records, and the series may have further members that aren't given here. A pair of members is compared in the methods that have both. The methods disagree on it if two put it in opposite orders, each by more than any stated margin, and it's otherwise too close to tell if one is within that margin. Signs are counted likewise. A percentage is null where the mean size is within the margin. Agreement between methods doesn't show that they're right.", "quantities": [{"quantity": "the threshold at 0 K of dissociative attachment, with the electron on what is lost, in eV", "methods_and_checks": ["A threshold is the least energy that an electron has to bring for the parts at rest, with no barrier or resonance calculated, and a negative one means that the step gives out energy. Single points in PySCF, in a triple-zeta basis with diffuse functions (quadruple zeta for CCSD(T)), on ωB97X-D3(BJ) structures, with a shared spin–orbit shift and, unless the value is vertical, zero-point energy. A member may never have been made. Each ion has the lowest form that any start reached. Other isomers weren't searched for, and may lie lower. Thresholds of attachment aren't checked against measurements."], "members": [{"member": "e⁻ + AlH2(NH2) → AlH2 + NH2⁻ (X = H)", "ωB97M-V": 4.06, "PBE0-D3(BJ)": 3.91, "r²SCAN-D4": 3.88, "B2GP-PLYP-D3(BJ)": 3.98, "CCSD(T)": 3.95}, {"member": "e⁻ + AlMe2(NH2) → AlMe2 + NH2⁻ (X = Me)", "ωB97M-V": 4.1, "PBE0-D3(BJ)": 3.94, "r²SCAN-D4": 3.9, "B2GP-PLYP-D3(BJ)": 4.01, "CCSD(T)": 3.99}, {"member": "e⁻ + AlF2(NH2) → AlF2 + NH2⁻ (X = F)", "ωB97M-V": 4.0, "PBE0-D3(BJ)": 3.86, "r²SCAN-D4": 3.82, "B2GP-PLYP-D3(BJ)": 3.92, "CCSD(T)": 3.9}, {"member": "e⁻ + AlCl2(NH2) → AlCl2 + NH2⁻ (X = Cl)", "ωB97M-V": 3.97, "PBE0-D3(BJ)": 3.83, "r²SCAN-D4": 3.79, "B2GP-PLYP-D3(BJ)": 3.89, "CCSD(T)": 3.88}], "agreement": {"margin": 0.05, "all methods": {"on_each_member's_sign": {"agree": 4, "disagree": 0}, "on_each_pair's_order": {"agree": 3, "disagree": 0, "too_close_to_tell": 3}}, "PBE0-D3(BJ) against ωB97M-V": {"on_each_member's_sign": {"agree": 4, "disagree": 0}, "on_each_pair's_order": {"agree": 3, "disagree": 0, "too_close_to_tell": 3}, "mean_difference": -0.147, "mean_absolute_difference_as_percent_of_the_mean_size": 3.7, "mean_absolute_difference_in_changes_between_members_as_percent_of_their_mean_size": 15.6}, "r²SCAN-D4 against ωB97M-V": {"on_each_member's_sign": {"agree": 4, "disagree": 0}, "on_each_pair's_order": {"agree": 4, "disagree": 0, "too_close_to_tell": 2}, "mean_difference": -0.185, "mean_absolute_difference_as_percent_of_the_mean_size": 4.6, "mean_absolute_difference_in_changes_between_members_as_percent_of_their_mean_size": 13.3}, "B2GP-PLYP-D3(BJ) against ωB97M-V": {"on_each_member's_sign": {"agree": 4, "disagree": 0}, "on_each_pair's_order": {"agree": 4, "disagree": 0, "too_close_to_tell": 2}, "mean_difference": -0.0825, "mean_absolute_difference_as_percent_of_the_mean_size": 2.0, "mean_absolute_difference_in_changes_between_members_as_percent_of_their_mean_size": 6.7}, "CCSD(T) against ωB97M-V": {"on_each_member's_sign": {"agree": 4, "disagree": 0}, "on_each_pair's_order": {"agree": 3, "disagree": 0, "too_close_to_tell": 3}, "mean_difference": -0.102, "mean_absolute_difference_as_percent_of_the_mean_size": 2.5, "mean_absolute_difference_in_changes_between_members_as_percent_of_their_mean_size": 15.6}}}, {"quantity": "the threshold at 0 K of dissociative ionisation, in eV", "methods_and_checks": ["A threshold is the least energy that an electron has to bring for the parts at rest, with no barrier or resonance calculated, and a negative one means that the step gives out energy. Single points in PySCF, in a triple-zeta basis with diffuse functions (quadruple zeta for CCSD(T)), on ωB97X-D3(BJ) structures, with a shared spin–orbit shift and, unless the value is vertical, zero-point energy. A member may never have been made. Each ion has the lowest form that any start reached. Other isomers weren't searched for, and may lie lower. The check that follows covers only the members that are marked as within it. On 16 measured thresholds of dissociative ionisation (of halomethanes, three hydrides and three carbonyls), ωB97M-V is off by a mean of 0.25 eV (2.1%), which passes the limit of 3% that was set beforehand, as do its trends."], "members": [{"member": "e⁻ + AlH2(NH2) → AlH2⁺ + NH2 + 2 e⁻ (X = H)", "ωB97M-V": 11.69, "PBE0-D3(BJ)": 11.67, "r²SCAN-D4": 11.7, "B2GP-PLYP-D3(BJ)": 11.69, "CCSD(T)": 11.77}, {"member": "e⁻ + AlMe2(NH2) → AlMe2⁺ + NH2 + 2 e⁻ (X = Me)", "ωB97M-V": 10.76, "PBE0-D3(BJ)": 10.67, "r²SCAN-D4": 10.7, "B2GP-PLYP-D3(BJ)": 10.75, "CCSD(T)": 10.88}, {"member": "e⁻ + AlF2(NH2) → AlF2⁺ + NH2 + 2 e⁻ (X = F)", "ωB97M-V": 13.24, "PBE0-D3(BJ)": 13.2, "r²SCAN-D4": 13.15, "B2GP-PLYP-D3(BJ)": 13.23, "CCSD(T)": 13.25}, {"member": "e⁻ + AlCl2(NH2) → AlCl2⁺ + NH2 + 2 e⁻ (X = Cl)", "ωB97M-V": 12.37, "PBE0-D3(BJ)": 12.31, "r²SCAN-D4": 12.28, "B2GP-PLYP-D3(BJ)": 12.35, "CCSD(T)": 12.43}], "agreement": {"margin": 0.05, "all methods": {"on_each_member's_sign": {"agree": 4, "disagree": 0}, "on_each_pair's_order": {"agree": 6, "disagree": 0}}, "PBE0-D3(BJ) against ωB97M-V": {"on_each_member's_sign": {"agree": 4, "disagree": 0}, "on_each_pair's_order": {"agree": 6, "disagree": 0}, "mean_difference": -0.0525, "mean_absolute_difference_as_percent_of_the_mean_size": 0.4, "mean_absolute_difference_in_changes_between_members_as_percent_of_their_mean_size": 2.8}, "r²SCAN-D4 against ωB97M-V": {"on_each_member's_sign": {"agree": 4, "disagree": 0}, "on_each_pair's_order": {"agree": 6, "disagree": 0}, "mean_difference": -0.0575, "mean_absolute_difference_as_percent_of_the_mean_size": 0.5, "mean_absolute_difference_in_changes_between_members_as_percent_of_their_mean_size": 4.1}, "B2GP-PLYP-D3(BJ) against ωB97M-V": {"on_each_member's_sign": {"agree": 4, "disagree": 0}, "on_each_pair's_order": {"agree": 6, "disagree": 0}, "mean_difference": -0.01, "mean_absolute_difference_as_percent_of_the_mean_size": 0.1, "mean_absolute_difference_in_changes_between_members_as_percent_of_their_mean_size": 0.7}, "CCSD(T) against ωB97M-V": {"on_each_member's_sign": {"agree": 4, "disagree": 0}, "on_each_pair's_order": {"agree": 6, "disagree": 0}, "mean_difference": 0.0675, "mean_absolute_difference_as_percent_of_the_mean_size": 0.6, "mean_absolute_difference_in_changes_between_members_as_percent_of_their_mean_size": 4.3}}}, {"quantity": "the threshold at 0 K of dissociative attachment, with the electron on what remains, in eV", "methods_and_checks": ["A threshold is the least energy that an electron has to bring for the parts at rest, with no barrier or resonance calculated, and a negative one means that the step gives out energy. Single points in PySCF, in a triple-zeta basis with diffuse functions (quadruple zeta for CCSD(T)), on ωB97X-D3(BJ) structures, with a shared spin–orbit shift and, unless the value is vertical, zero-point energy. A member may never have been made. Each ion has the lowest form that any start reached. Other isomers weren't searched for, and may lie lower. Thresholds of attachment aren't checked against measurements."], "members": [{"member": "e⁻ + AlH2(NH2) → AlH2⁻ + NH2 (X = H)", "ωB97M-V": 3.62, "PBE0-D3(BJ)": 3.46, "r²SCAN-D4": 3.48, "B2GP-PLYP-D3(BJ)": 3.7, "CCSD(T)": 3.56}, {"member": "e⁻ + AlMe2(NH2) → AlMe2⁻ + NH2 (X = Me)", "ωB97M-V": 3.84, "PBE0-D3(BJ)": 3.7, "r²SCAN-D4": 3.72, "B2GP-PLYP-D3(BJ)": 3.85, "CCSD(T)": 3.73}, {"member": "e⁻ + AlF2(NH2) → AlF2⁻ + NH2 (X = F)", "ωB97M-V": 2.59, "PBE0-D3(BJ)": 2.51, "r²SCAN-D4": 2.57, "B2GP-PLYP-D3(BJ)": 2.68, "CCSD(T)": 2.63}, {"member": "e⁻ + AlCl2(NH2) → AlCl2⁻ + NH2 (X = Cl)", "ωB97M-V": 2.21, "PBE0-D3(BJ)": 2.14, "r²SCAN-D4": 2.24, "B2GP-PLYP-D3(BJ)": 2.29, "CCSD(T)": 2.26}], "agreement": {"margin": 0.05, "all methods": {"on_each_member's_sign": {"agree": 4, "disagree": 0}, "on_each_pair's_order": {"agree": 6, "disagree": 0}}, "PBE0-D3(BJ) against ωB97M-V": {"on_each_member's_sign": {"agree": 4, "disagree": 0}, "on_each_pair's_order": {"agree": 6, "disagree": 0}, "mean_difference": -0.112, "mean_absolute_difference_as_percent_of_the_mean_size": 3.7, "mean_absolute_difference_in_changes_between_members_as_percent_of_their_mean_size": 5.6}, "r²SCAN-D4 against ωB97M-V": {"on_each_member's_sign": {"agree": 4, "disagree": 0}, "on_each_pair's_order": {"agree": 6, "disagree": 0}, "mean_difference": -0.0625, "mean_absolute_difference_as_percent_of_the_mean_size": 2.5, "mean_absolute_difference_in_changes_between_members_as_percent_of_their_mean_size": 10.3}, "B2GP-PLYP-D3(BJ) against ωB97M-V": {"on_each_member's_sign": {"agree": 4, "disagree": 0}, "on_each_pair's_order": {"agree": 6, "disagree": 0}, "mean_difference": 0.065, "mean_absolute_difference_as_percent_of_the_mean_size": 2.1, "mean_absolute_difference_in_changes_between_members_as_percent_of_their_mean_size": 4.1}, "CCSD(T) against ωB97M-V": {"on_each_member's_sign": {"agree": 4, "disagree": 0}, "on_each_pair's_order": {"agree": 6, "disagree": 0}, "mean_difference": -0.02, "mean_absolute_difference_as_percent_of_the_mean_size": 2.1, "mean_absolute_difference_in_changes_between_members_as_percent_of_their_mean_size": 9.8}}}]}